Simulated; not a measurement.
{"what": "the Cl 2p, Ga 2p, In 3d and O 1s XPS lines at a defect", "defect": "a vacancy of O", "passivant": "Cl", "place": "6.6 Å into the amorphous InGaZnO₄ from interface 1, amorphous InGaZnO₄ under amorphous SiO₂", "stack": "amorphous SiO₂ on amorphous InGaZnO₄ (model 2)", "model": "The clean cell has 245 atoms and is 11.0 × 11.0 Å in the plane. It repeats 14 Å of amorphous InGaZnO₄ and 13 Å of amorphous SiO₂, with no vacuum. The periodic stack has 14 Å of amorphous InGaZnO₄ and 13 Å of amorphous SiO₂, with two abrupt interfaces and no hydrogen. Both glasses were melted and quenched together, with walls to keep their cations from mixing, on the learned potential NEP89, and then annealed on the learned potential PET-MAD, while a restraint kept the layers from polarising along the normal. This one was chosen from 8 that r²SCAN relaxed, by their energies, gaps, built-in fields and odd coordinations. r²SCAN aged it by keeping whichever of 280 local disturbances lowered it, and relaxed its atoms and its period at a fixed area. It is one model of many possible local structures.", "method": "XPS binding energies by ΔSCF in VASP 6.6.1, with plane waves to 420 eV and PAW potentials, in the screened hybrid HSE06, the meta-GGA r²SCAN and the GGA PBEsol, each self-consistent. A binding energy is the total energy with one core electron taken from one atom, less the ground state's, with the atoms held. The valence electrons relax about the hole. The hole is spherical and has no spin, and the other core electrons are frozen, so there are no multiplets, spin–orbit splittings, satellites or widths. The structures were relaxed beforehand in our DFT code's HSE06. The runs have the one k-point (¼, ¼, ¼). The electron leaves the cell, and the hole's periodic images are removed by this study's own solution of Komsa and Pasquarello's model, with the layers' calculated optical permittivities. That leaves a lone hole at its nearest interface, with the thick layer on each side going on for ever, and with any layer of under 8.5 Å between them as it is. No layer has free carriers. The defect has the lowest form that a search found near its site, from starts that were built by rule or proposed by learned potentials. It's named as it was built, and its bonds show what it became. Only a few of the added and near atoms have a hole. Most near ones were picked for a bond to an added atom or for the largest change of their potential in our DFT code, so they aren't typical. Each charge has the spin that a search for lower electronic states found in our DFT code, and keeps it with the hole. Of the charges that stayed at the defect, those given are up to three that HSE06 has lowest as the Fermi level crosses the upper half of the gap of amorphous InGaZnO₄, with the one at its top, and the neutral one of a bare O vacancy. None under −4 was tried, and those over +4 only for some impurities and added protons. The defect's own images are removed by that model too, with static permittivities, and its cell is lined up with the clean stack at the far atoms. The PAW files are Cl_GW, Ga_d, In_d, O, Si_GW and Zn. VASP's warning from BRMIX comes once, as a charged cell's run starts from neutral atoms' densities, and is harmless there. Where mixing didn't settle, a run went on by direct minimisation, and any error from FEXCP is that first try's.", "known_errors": "Against measurements, this study's HSE06 values (r²SCAN's at metals) were off on average by 0.32 eV (28.4%) in 55 shifts of atoms at interfaces or defects (with the right sign in 50 of the 51 of 0.3 eV or more), 0.33 eV (12.1%) in 16 shifts between layers (with the right sign in 16 of the 16 of 0.3 eV or more) and 0.42 eV (42% of a typical shift of 1 eV) in 38 lines counted from another element's or from a metal's Fermi level. Our marks are 25% with nine right signs in ten for each of the first two groups, and 0.5 eV for the third. By those, the first misses. Without GeO₂'s values, whose miss led us to change Ge's PAW file, the first group was 0.29 eV (26.6%) off, and the first misses. 49 more measured values have no calculated one. A measured peak's assignment to a bonding is itself often inferred, and some were measured on another shell, as Ga's and Ge's 3d. Of the shifts in the first two groups, Ga's 6 were 0.39 eV (55%) off, too small; In's 2 were 0.20 eV (41%) off, too small; O's 12 were 0.50 eV (32.1%) off. As a test of the frozen core, HSE06's shifts between gas molecules were set against all-electron ΔSCF in PySCF: Cl 2p was, on average over 2 shifts, 0.04 eV (4%) too large; Ga 2p was, on average over 2 shifts, 0.08 eV (5%) too large; In 3d was, in one shift, within 0.01 eV (1%); O 1s was, on average over 15 shifts, 0.02 eV (1%) off. In r²SCAN, a cell of twice the area moved six shifts in three clean stacks by up to 0.04 eV (4% of a shift of 1 eV), and a 4 × 4 mesh of k-points by up to 0.01. A shift between two layers includes this model's interface dipole. Its error can only be judged from the band offsets, which have the functional's own error too. In our DFT code's HSE06 its barrier for holes from amorphous InGaZnO₄ into amorphous SiO₂, as a mean over its interfaces, is 0.48 eV (30%) under one laboratory's measurement. Over this study's defects the size checks average 0.02, 0.03 and 0.07 eV at charges 0, ±1 and ±2 (about 9, 3 and 6% of the initial-state changes), though far-reaching forms have none. At ±3 and ±4, where few have one, the correction for the defect's images averages 0.4 eV (25%). No higher charge has one, so those are the least sure. ", "notes": ["With the defect in charge +1, 15 bonds beyond the defect's own atoms have formed or broken, so the changes include a rearrangement of the stack."], "conventions": "A shift is positive where the binding energy is higher, and counts from a layer's mean line in the clean stack: Ga 2p, In 3d and O 1s from that of the amorphous InGaZnO₄. A mean line is that of the layer's regular inner atoms, with their mean initial state and the mean screening of up to three of them. A shift's initial-state part is that of the core's Kohn–Sham level in the ground state, and its final-state part is the rest, which comes from how the hole is screened. Each binding energy is calculated as a difference from the same line in a gas, and put on an absolute scale by the measured Cl 2p₃/₂ at 207.22 eV in HCl (as given in Jolly, Lawrence Berkeley Laboratory report LBL-2565, 1974, on an old scale that is probably about 0.2 eV low) and O 1s at 539.9 eV in H₂O (as given in Huang, J. Chem. Theory Comput., 20, 7990, 2024). A shift uses no measured value. The valence edge of amorphous InGaZnO₄ is its bulk's, at the layer's middle in the clean stack, in each functional's own bands, and a crystal's includes spin–orbit coupling. Its distance from this cell's last filled level is our DFT code's, with r²SCAN's for PBEsol. A measurement from the Fermi level is higher by that level's height over the edge. An IAO charge is an atom's charge in our DFT code's intrinsic atomic orbitals, in HSE06, without the hole. Atoms keep their numbers in the clean stack. A depth counts from the plane that divides two layers, which an interface's own atoms can lie on either side of. Interface 1 is amorphous InGaZnO₄ under amorphous SiO₂. Interface 2 is amorphous InGaZnO₄ over amorphous SiO₂. Added atoms follow the last. A change is an atom's binding energy with the defect, less its own in the clean stack. Places in Å count from the defect's centre, with z across the layers. In the model of the images the defect is three Gaussian charges of either sign, at that centre and 4 Å above and below it, which add up to its own and are fitted to the far atoms' levels.", "mean_lines_of_the_clean_stack": [{"line": "In 3d", "layer": "amorphous InGaZnO₄", "inner_atoms": 8, "of_which_a_hole_counts_in_the_mean": 3, "shift_eV": "the zero", "In 3d binding energy from the valence edge of amorphous InGaZnO₄, less that of gaseous InCl₃ from the vacuum, eV": {"HSE06": -10.94, "r²SCAN": -10.19, "PBEsol": -9.98}, "standard_deviation_of_their_initial_state_shifts_in_PBEsol_eV": 0.25, "slope_of_the_layer's_initial_state_shifts_along_z_in_PBEsol_eV_per_nm": -0.07, "part of the line that is screening by the other layers, in the continuum model, eV": 0.05}, {"line": "Ga 2p", "layer": "amorphous InGaZnO₄", "inner_atoms": 17, "of_which_a_hole_counts_in_the_mean": 3, "shift_eV": "the zero", "Ga 2p binding energy from the valence edge of amorphous InGaZnO₄, less that of gaseous GaCl₃ from the vacuum, eV": {"HSE06": -11.16, "r²SCAN": -10.4, "PBEsol": -10.15}, "standard_deviation_of_their_initial_state_shifts_in_PBEsol_eV": 0.17, "slope_of_the_layer's_initial_state_shifts_along_z_in_PBEsol_eV_per_nm": -0.07, "part of the line that is screening by the other layers, in the continuum model, eV": 0.05}, {"line": "O 1s", "layer": "amorphous InGaZnO₄", "inner_atoms": 46, "of_which_a_hole_counts_in_the_mean": 3, "shift_eV": "the zero", "O 1s binding energy from the valence edge of amorphous InGaZnO₄, eV": {"HSE06": 527.93, "r²SCAN": 528.75, "PBEsol": 529.07}, "standard_deviation_of_their_initial_state_shifts_in_PBEsol_eV": 0.33, "slope_of_the_layer's_initial_state_shifts_along_z_in_PBEsol_eV_per_nm": -0.07, "part of the line that is screening by the other layers, in the continuum model, eV": 0.04}, {"line": "O 1s", "layer": "amorphous SiO₂", "inner_atoms": 34, "of_which_a_hole_counts_in_the_mean": 3, "shift_eV": {"HSE06": 1.82, "r²SCAN": 1.83, "PBEsol": 1.73}, "O 1s binding energy from the valence edge of amorphous InGaZnO₄, eV": {"HSE06": 529.75, "r²SCAN": 530.58, "PBEsol": 530.8}, "standard_deviation_of_their_initial_state_shifts_in_PBEsol_eV": 0.21, "slope_of_the_layer's_initial_state_shifts_along_z_in_PBEsol_eV_per_nm": -0.48, "part of the line that is screening by the other layers, in the continuum model, eV": -0.09}], "the_same_atoms_in_the_clean_stack": [{"atom": "Ga1", "place": "6.4 Å into the amorphous InGaZnO₄ from interface 1", "bonds_angstrom": {"O88": 1.803, "O80": 1.834, "O214": 1.886, "O110": 1.894}, "iao_charge": 1.02, "Ga 2p shift, eV": {"HSE06": -0.03, "r²SCAN": -0.02, "PBEsol": -0.01}, "parts_of_PBEsol's_shift_eV": {"initial_state": 0.04, "final_state": -0.05}}, {"atom": "In25", "place": "6.1 Å into the amorphous InGaZnO₄ from interface 2", "bonds_angstrom": {"O73": 2.093, "O239": 2.175, "O119": 2.22, "O109": 2.223, "O115": 2.369, "O110": 2.417}, "iao_charge": 1.23, "In 3d shift, eV": {"HSE06": 0.44, "r²SCAN": 0.42, "PBEsol": 0.37}, "parts_of_PBEsol's_shift_eV": {"initial_state": 0.38, "final_state": -0.01}}, {"atom": "O212", "place": "4.0 Å into the amorphous InGaZnO₄ from interface 1", "bonds_angstrom": {"Ga11": 1.939, "Zn52": 1.944, "In23": 2.073}, "bond_angles_degrees": [108, 122, 122], "iao_charge": -0.96, "O 1s shift, eV": {"HSE06": -0.13, "r²SCAN": -0.12, "PBEsol": -0.12}, "parts_of_PBEsol's_shift_eV": {"initial_state": -0.08, "final_state": -0.04}}], "with_the_defect": [{"charge": "+1", "net_spin_moment_mu_B": 0, "Fermi levels at which our DFT code's HSE06 has it lowest of the charges that stayed at the defect, in eV over the valence edge of amorphous InGaZnO₄ where that layer comes nearest, in a gap of 2.62 eV": [0.0, 2.62], "place": "6.4 Å into the amorphous InGaZnO₄ from interface 1", "new_bonds_angstrom": {"Ga1–Cl246": 2.26, "Ga2–O133": 2.02, "Ga4–Cl246": 2.48, "Ga11–O76": 1.99, "In24–O212": 2.31, "In29–O98": 2.35, "In40–O78": 2.21, "Zn55–O80": 1.99, "Zn59–O77": 1.98}, "broken_bonds_angstrom": {"Ga8–O238": 2.63, "Ga11–O119": 3.14, "Ga12–O80": 3.09, "In24–O77": 3.64, "In30–O191": 3.0, "Zn55–O133": 3.09, "Zn57–O214": 2.65, "Zn59–O86": 3.35}, "atoms_with_a_hole": [{"atom": "Cl246", "which": "added", "place": "6.4 Å into the amorphous InGaZnO₄ from interface 1", "bonds_angstrom": {"Ga1": 2.256, "Ga4": 2.48}, "bond_angles_degrees": [120], "iao_charge": -0.11, "Cl 2p₃/₂ binding energy from the valence edge of amorphous InGaZnO₄, eV": {"HSE06": 197.65, "r²SCAN": 198.37, "PBEsol": 198.48}}, {"atom": "Ga1", "which": "bonded to the added Cl", "place": "6.3 Å into the amorphous InGaZnO₄ from interface 1", "bonds_angstrom": {"O88": 1.779, "O80": 1.81, "O214": 1.827, "Cl246": 2.256}, "iao_charge": 0.9, "Ga 2p shift, eV": {"HSE06": 0.48, "r²SCAN": 0.47, "PBEsol": 0.43}, "parts_of_PBEsol's_shift_eV": {"initial_state": 0.64, "final_state": -0.21}, "change_eV": {"HSE06": 0.51, "r²SCAN": 0.49, "PBEsol": 0.44}, "parts_of_PBEsol's_change_eV": {"initial_state": 0.6, "final_state": -0.16}}, {"atom": "In25", "which": "2.9 Å from the defect's centre", "place": "5.7 Å into the amorphous InGaZnO₄ from interface 2", "bonds_angstrom": {"O119": 2.032, "O73": 2.035, "O239": 2.192, "O115": 2.221}, "iao_charge": 1.18, "In 3d shift, eV": {"HSE06": 0.46, "r²SCAN": 0.44, "PBEsol": 0.41}, "parts_of_PBEsol's_shift_eV": {"initial_state": 0.45, "final_state": -0.04}, "change_eV": {"HSE06": 0.03, "r²SCAN": 0.03, "PBEsol": 0.04}, "parts_of_PBEsol's_change_eV": {"initial_state": 0.07, "final_state": -0.03}}, {"atom": "O212", "which": "3.2 Å from the defect's centre", "place": "3.2 Å into the amorphous InGaZnO₄ from interface 1", "bonds_angstrom": {"Ga11": 1.931, "Zn52": 2.072, "In23": 2.138, "In24": 2.315}, "iao_charge": -0.91, "O 1s shift, eV": {"HSE06": 1.26, "r²SCAN": 1.19, "PBEsol": 1.11}, "parts_of_PBEsol's_shift_eV": {"initial_state": 1.23, "final_state": -0.12}, "change_eV": {"HSE06": 1.39, "r²SCAN": 1.31, "PBEsol": 1.23}, "parts_of_PBEsol's_change_eV": {"initial_state": 1.31, "final_state": -0.08}}], "near_atoms_angstrom": {"Cl246": [0.0, 0.0, 0.0], "Ga1": [-2.16, 0.64, 0.06], "Ga4": [1.62, 1.3, -1.36], "O119": [1.68, -2.33, -0.14], "O208": [0.47, 2.71, -0.86], "In25": [0.85, -2.03, -1.97], "O77": [-0.27, -2.26, 1.94], "Ga11": [0.93, -1.11, 2.66], "O239": [2.29, -0.39, -2.14], "O212": [0.33, 0.66, 3.16], "O109": [-1.13, -2.96, -0.71], "O88": [-2.54, 1.52, -1.44], "O80": [-3.25, -0.76, 0.45], "O214": [-2.57, 1.66, 1.52], "O245": [3.11, 1.64, -0.36], "O191": [2.66, -1.06, 2.11], "Zn52": [-1.08, 2.09, 2.69]}, "PBEsol's initial-state changes of the near atoms' lines, with no hole, eV": {"Ga1 2p": 0.6, "Ga4 2p": 0.73, "O119 1s": -0.84, "O208 1s": 0.44, "In25 3d": 0.07, "O77 1s": 0.91, "Ga11 2p": 0.84, "O239 1s": 0.39, "O212 1s": 1.31, "O109 1s": -0.12, "O88 1s": 0.61, "O80 1s": 0.55, "O214 1s": 0.3, "O245 1s": 0.7, "O191 1s": 0.28, "Zn52 2p": 0.75}}], "agreement_of_the_functionals_on_the_changes": {"margin": 0.1, "all methods": {"on_each_atom's_sign": {"agree": 2, "disagree": 0, "too_close_to_tell": 1}, "on_each_pair's_order": {"agree": 3, "disagree": 0}}, "r²SCAN against HSE06": {"on_each_atom's_sign": {"agree": 2, "disagree": 0, "too_close_to_tell": 1}, "on_each_pair's_order": {"agree": 3, "disagree": 0}, "mean_difference": -0.0333, "mean_absolute_difference_as_percent_of_the_mean_size": 5.2, "mean_absolute_difference_in_changes_between_atoms_as_percent_of_their_mean_size": 5.9}, "PBEsol against HSE06": {"on_each_atom's_sign": {"agree": 2, "disagree": 0, "too_close_to_tell": 1}, "on_each_pair's_order": {"agree": 3, "disagree": 0}, "mean_difference": -0.0733, "mean_absolute_difference_as_percent_of_the_mean_size": 12.4, "mean_absolute_difference_in_changes_between_atoms_as_percent_of_their_mean_size": 12.5}}, "median minutes for one hole on 32 CPUs, with each functional starting from the last one's orbitals": {"PBEsol": 7.1, "r²SCAN": 6.8, "HSE06": 70.2}, "run_times": ["single points of the ground state in VASP, in PBEsol, then r²SCAN, then HSE06, 2 runs (245 atoms): 4,567 to 8,082 s each on 32 vCPUs (AMD EPYC).", "single points with a core hole in VASP, in PBEsol, then r²SCAN, then HSE06, 17 runs (245 atoms): 3,062 to 6,563 s each on 32 vCPUs (AMD EPYC, Intel Xeon)."]}